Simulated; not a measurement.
{"formula": "TlF", "space_group": "P4/nmm", "property": "band gap", "method": {"name": "HSE06, without phonons or spin–orbit coupling, but for the values that name the coupling", "program": "dft", "known_error": "In our tests on 150 semiconductors to which it gave 1 to 4 eV, HSE06 missed the measured gap by 0.3 eV on average, and was up to about 1 eV too narrow in ionic ones."}, "notes": ["HSE06's band edges were sought on its k-mesh, at points where the ground state's bands lie at or near their edges, and where its own levels pointed to a narrower gap. So a place that symmetry doesn't fix is usually taken from those bands, and is only rough.", "The change that spin–orbit coupling makes to the gap is from HSE06 made self-consistent with it.", "In our tests on five halides of Tl or Pb, HSE06's gap with the coupling was 0.4 to 1.0 eV narrower than the measured one.", "Coordinates of k are in the reciprocal axes of the conventional cell."], "structure": {"origin_choice": 2, "cell": {"a": 3.643, "c": 6.131}, "sites": [["Tl", "2c", 0.25, 0.25, 0.2395], ["F", "2c", 0.25, 0.25, 0.6343]], "relaxed_in": "r²SCAN+rVV10", "starting_structure": "a calculated one from the Materials Project"}, "values": {"band_gap_eV": 3.61, "gap_type": "indirect", "valence_top_at": "near k = (0.23, 0.23, 0)", "conduction_bottom_at": "near k = (0.43, 0.02, 0.5)", "least_direct_gap_eV": 3.85, "least_direct_gap_at": "near k = (0.43, 0.02, 0.5)", "band_gap_with_spin_orbit_eV": 3.46, "least_direct_gap_with_spin_orbit_eV": 3.7}, "ground_state": {"method": "r²SCAN+rVV10", "program": "dft", "energy_above_hull_meV_per_atom": 0, "band_gap_eV": 3.1, "band_gap_with_spin_orbit_eV": 2.93, "magnetic_order": "none"}, "run_times": {"this_property": ["HSE06 single point with band energies, 2 runs (4 atoms, 75 k-points, bands at 4 k-points): 7 to 9 s each on 16 vCPUs (AMD EPYC).", "HSE06+SOC single point with band energies (4 atoms, 75 k-points, bands at 4 k-points): 32 s on 16 vCPUs (AMD EPYC).", "Together these used 13 vCPU-minutes."]}}